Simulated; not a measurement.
{"formula": "Cu2ZnSiTe2S2", "space_group": "C2", "property": "point defect", "of": {"defect": "Li on Zn's site"}, "method": {"name": "HSE06 supercell at one k-point, with the atoms held where r²SCAN left them after a search in PBEsol, and corrected for its size", "program": "VASP 6.6.1, with our DFT code for the band gap and the permittivities, and pydefect 0.10.1 for the correction"}, "notes": ["Charges from +1 to −1 were calculated, in a supercell of 48 atoms whose images lie 10.5 Å apart. There, at one mean-value k-point, away from Γ, VASP relaxed eight defect structures with PBEsol, and then, with r²SCAN, the best at each charge that the defect held. A relaxation stops, often at its first step in the second functional, once it is predicted to gain under 4 meV more in the first or 8 meV in the second, and that gain is counted. One that runs out of steps may have up to 50 meV left. The size correction (after Kumagai and Oba) uses a static permittivity of 10.8 to 11.4 by axis.", "Only the nearest neighbours are listed, so longer bonds may be left out.", "A shallow level's depth isn't the hybrid's own, since the model takes its mass and permittivity from the study in r²SCAN.", "The remaining notes are on the crystal's structure and ground state.", "r²SCAN puts Cu's and Ag's filled d levels too high, so such a compound's gap is typically 0.6 to 1.1 eV too narrow, and can close."], "caution": "Some of these results are doubtful; see the notes after them.", "values": {"host_band_gap_eV": 1.78, "stable_charges": [0, -1], "transition_levels": [{"charges": "0/-1", "above_valence_band_eV": 0.08, "below_conduction_band_eV": 1.7, "kind": "shallow acceptor"}]}, "structure": {"cell": {"a": 12.405, "b": 5.602, "c": 5.575, "beta": 115.35}, "sites": [["Cu", "4c", 0.2496, 0, 0.3062], ["Zn", "2a", 0, 0.4745, 0], ["Si", "2b", 0, 0.0402, 0.5], ["Te", "4c", 0.1335, 0.7689, 0.871], ["S", "4c", 0.1192, 0.245, 0.383]], "relaxed_in": "r²SCAN", "starting_structure": "a calculated one from the Open Quantum Materials Database"}, "ground_state": {"method": "r²SCAN", "program": "our DFT code", "energy_above_hull_meV_per_atom": 54, "magnetic_order": "none"}, "notes_on_the_results": {"notes": ["VASP then ran HSE06 on two of the defect's structures and on the perfect cell, with the atoms held. Those are the states that were stable in r²SCAN or might become so, and the hybrid hasn't tested any other charge. The valence-band top is the perfect cell's highest level, moved by r²SCAN's step from its k-point to the true top, and the gap of 1.8 eV is HSE06's by our DFT code. These values leave out spin–orbit coupling, which narrows the ground state's gap by 0.07 eV.", "As the Fermi level rises through the gap, the defect's charge goes from 0 to −1. (0/−1) is shallow: no deeper state of its hole was found, and a hydrogen-like model with a calculated band mass of 0.71 free-electron masses binds it by roughly 0.079 eV. No positive state was found to be stable in the gap.", "Counting from the valence-band top, the study from r²SCAN's energies, in the same gap, has (0/−1) shallow, about 0.079 eV from the valence-band top by a hydrogen-like model.", "At a charge of −1, it has 2 S at 2.41 Å and 2 Te at 2.75 Å, where Zn had 2 S at 2.39 Å and 2 Te at 2.65 Å.", "In HSE06 some of the charge is in a band at a charge of 0, so that state is left out.", "These further numbers aren't settled. A state at a charge of 0 isn't counted, since some of the charge is in a band. If it is counted, then by HSE06's own states, at 0 and −1, (0/−1) lies 0.20 eV above the valence-band top. The energy of so spread a hole depends on the cell. At its one k-point, the perfect crystal's highest filled level lies 0.14 eV below the valence-band top, and the hole gains up to 0.12 eV by exchange with itself."], "on_the_method": {"known_error": "Only two deep acceptors' levels were checked, which were 0.06 and 0.13 eV deeper than measured."}}, "run_times": {"this_property": ["Our DFT code, r²SCAN single point (8 atoms, 48 k-points): 9 s on 4 vCPUs (Intel Xeon 6975P-C).", "Our DFT code, HSE06 single point with band energies (8 atoms, 100 k-points, bands at 3 k-points): 2.0 min on 16 vCPUs (AMD EPYC).", "Our DFT code, r²SCAN single point with band energies (8 atoms, 135 k-points, bands at 4 k-points): 13 s on 4 vCPUs (AMD EPYC).", "Our DFT code, r²SCAN DFPT Γ-point phonons, permittivity and Born charges with their ground state (8 atoms, 128 k-points, further k-points of its own for the field's response): 2.9 min on 4 vCPUs (AMD EPYC 9R45).", "pydefect, finite-size charge corrections, 8 runs: 2 to 3 s each on 4 vCPUs (Intel Xeon), summing to 22 s.", "Its runs, timed or not, include those on the perfect crystal, and the semilocal search for the defect's structures."]}}